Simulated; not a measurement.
{"formula": "Gd2CuO4", "space_group": "I4/mmm", "property": "lattice thermal conductivity", "of": {"temperature_K": 300}, "method": {"name": "the phonons' Boltzmann equation by relaxation times, with three-phonon and isotope scattering but none by electrons or spins, and wave-like tunnelling between branches, on forces from r²SCAN", "program": "The DFT code and phono3py 4.13, with our own scripts for the force constants", "known_error": "In our tests near 300 K, some in PBEsol, crystals that were too anharmonic for this method or had imaginary modes came out at 0.3 to 4 times the measured value."}, "notes": ["The crystal is taken as perfectly ordered, and any mixing of its elements on one kind of site, as in a solid solution, would usually lower the conductivity, and greatly if their masses differ widely.", "Wavevectors q are in the reciprocal axes of the conventional cell.", "The remaining notes are on the crystal's structure and ground state.", "A real form can lie above another if it is made at high pressure or temperature. DFT can also misrank two forms, as r²SCAN puts rutile above anatase, and hcp Co above bcc.", "Without a U, r²SCAN can turn an insulating oxide or halide with moments into a metal.", "r²SCAN can choose the wrong magnetic order in a metal."], "caution": "Some of these results are doubtful; see the notes after them.", "values": {"conductivity_W_per_m_K": null}, "structure": {"cell": {"a": 3.878, "c": 11.874}, "sites": [["Gd", "4e", 0, 0, 0.3499], ["Cu", "2a", 0, 0, 0], ["O", "4c", 0, 0.5, 0], ["O", "4d", 0, 0.5, 0.25]], "relaxed_in": "r²SCAN", "starting_structure": "a calculated one from the Materials Project"}, "ground_state": {"method": "r²SCAN", "program": "dft", "energy_above_hull_meV_per_atom": 9, "magnetic_order": "antiferromagnetic"}, "notes_on_the_results": {"notes": ["The conductivity isn't settled, since the fitted force constants give imaginary phonons, among them one of 93i cm⁻¹ at q = (1/2, 1/2, 0) (in the Brillouin zone of I4/mmm), with 100% of its kinetic energy on O. That may be the fit's error or a real instability.", "With the imaginary modes simply left out, phono3py gives 6.6 W/(m K) at 300 K, as a mean over directions, with principal values from 4.0 to 7.9. That is by relaxation times and tunnelling, and without four-phonon scattering. It may be far off, and counts as no value. In our test in DFT, five real crystals with modes of up to 110i cm⁻¹ came out at 0.3 to 1.9 times their measured conductivities.", "As calculated, the crystal has no gap, or one of under 0.1 eV. Heat that electrons carry, which is most of a good metal's, is left out, and so is their scattering of phonons. Heat that the spins carry is left out, and so is their scattering of phonons.", "Its harmonic spectrum, by frozen waves, isn't settled, since shifts of the atoms by about 0.003 Å changed the energy or the moments by more than harmonic forces allow. So its stability isn't known, and the same may have spoilt the numbers here.", "The remaining notes are on the crystal's structure and ground state.", "Another structure of this formula, one from the Materials Project in space group Cmce, lies 9 meV per atom below the crystal."]}, "run_times": {"this_property": ["Drawing of randomly displaced supercells: 1 s on 4 vCPUs (AMD EPYC).", "r²SCAN single point, 83 runs (spin-polarised): from 86 s (21 atoms, 60 k-points) to 67 min (35 atoms, 3×3×3 k-mesh) on 16 vCPUs, summing to 17 h.", "r²SCAN single point, 22 runs (spin-polarised): from 3.6 min (21 atoms, 168 k-points) to 30 min (35 atoms, 96 k-points) on 32 vCPUs, summing to 3.6 h.", "r²SCAN single point, with its SCF unconverged, 9 runs (35 atoms, spin-polarised): from 5.0 min (45 k-points) to 25 min (63 k-points) on 16 vCPUs, summing to 98 min.", "phono3py, harmonic phonons, after a fit of force constants to given forces (7 atoms, 1,690 q-points): 11 s on 16 vCPUs (AMD EPYC).", "phono3py, phonon Boltzmann transport by relaxation times with three-phonon scattering, after a fit of force constants to given forces (7 atoms, 1,690 q-points): 2.0 min on 16 vCPUs (AMD EPYC).", "Together these used 415 vCPU-hours."]}}